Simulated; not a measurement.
{"formula": "Y6CoBi2", "space_group": "Imm2", "property": "phonon-limited electrical resistivity", "method": {"name": "An attempt at harmonic phonons and their coupling to the electrons by linear response in r²SCAN, without spin–orbit coupling", "program": "dft", "known_error": "In our tests, several metals that have been made had an imaginary phonon in PBEsol, and of the 48 that didn't, three had one in r²SCAN."}, "notes": ["The run wasn't on the structure given, but on the one to which it relaxes again in r²SCAN without dispersion forces or moments.", "The remaining notes are on the crystal's structure and ground state.", "r²SCAN puts the magnetic metals Cr, Fe and Co too low in energy beside many of their compounds, so one that has been made can seem unstable, most of all where that element is among its competing phases.", "r²SCAN+rVV10 can give a metal moments that are too large, or that the real one lacks, and can choose the wrong order."], "structure": {"cell": {"a": 8.325, "b": 14.439, "c": 8.326}, "sites": [["Y", "2a", 0, 0, 0], ["Y", "2b", 0, 0.5, 0.4629], ["Y", "4c", 0.2362, 0, 0.6183], ["Y", "4d", 0, 0.2011, 0.5708], ["Y", "4d", 0, 0.2997, 0.093], ["Y", "8e", 0.2313, 0.3833, 0.7659], ["Co", "2a", 0, 0, 0.3622], ["Co", "2b", 0, 0.5, 0.9179], ["Bi", "8e", 0.2439, 0.1669, 0.8824]], "relaxed_in": "r²SCAN+rVV10", "starting_structure": "a calculated one from the Materials Project"}, "values": {"resistivity_300K_microohm_cm": null}, "ground_state": {"method": "r²SCAN+rVV10", "program": "dft", "energy_above_hull_meV_per_atom": 13, "magnetic_order": "ferrimagnetic"}, "notes_on_the_results": {"notes": ["No value is given. The ground state has moments, which a run in PBEsol didn't keep, and this calculation is of the crystal without them.", "In r²SCAN it has an imaginary harmonic phonon, of 4.9i meV at Γ. The crystal may distort, or be held by its atoms' own motion, or the functional may be wrong. A mode this small can also come from too few k-points. In that phonon, Co has 76% of the atoms' mean square displacement and Y 23%. That displacement is 86% along b. Of the mean square motion between Co and its nearest neighbours (Y), 11% is along the bonds and the rest across them. The run stops at the first phonon past about 2.5i meV, so any that it hadn't reached may be more strongly imaginary.", "The remaining notes are on the crystal's structure and ground state.", "The crystal's relaxation began in space group P-62m with 9 atoms in the primitive cell, and didn't keep that symmetry.", "Against the structure on which the magnetic orders were first compared, the lowest one's relaxation shifts atoms by up to 0.29 Å."]}, "run_times": {"this_property": ["r²SCAN single point (18 atoms, 16 k-points): 16 s on 4 vCPUs (AMD EPYC).", "r²SCAN single point (18 atoms, 180 k-points): 32 s on 16 vCPUs (AMD EPYC).", "r²SCAN relaxation (18 atoms, 75 k-points, 6 steps): 35 s on 16 vCPUs (AMD EPYC).", "r²SCAN DFPT electron–phonon coupling with its ground state, Boltzmann resistivity and Eliashberg equations, stopped early after an imaginary phonon (18 atoms, 108 k-points, 4-point q-mesh): 61 min on 60 vCPUs (Intel Xeon).", "Together these used 61 vCPU-hours."]}}